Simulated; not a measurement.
{"formula": "LaRuGeSi2", "space_group": "I4mm", "property": "Mössbauer parameters", "of": {"nucleus": "99Ru"}, "method": {"name": "r²SCAN", "program": "dft", "known_error": "In our tests its isomer shifts missed 11 measured ones by 0.06 mm/s on average, of a range of 1.9."}, "notes": ["The parameters are for atoms at rest. Velocities are for the γ ray of 89.4 keV. The coupling is eQVzz, for the excited level's tabulated quadrupole moment Q of +231 mb (Stone, IAEA, INDC(NDS)-0833, 2021).", "The isomer shift is against Ru metal, from the density at the nucleus by a straight line that is fitted to the measured shifts of 11 sites. Four of those are complex ions, which we calculated in salts of our own choice. We haven't compared this nucleus's calculated couplings with measured ones."], "caution": "Some of these results are doubtful; see the notes after them.", "values": {"sites": {"Ru": {"isomer_shift_mm_per_s": -0.19, "quadrupole_coupling_mm_per_s": -0.13, "Vzz_1e21_V_per_m2": -1.73, "asymmetry": 0, "Vzz_axis": "along c (towards a neighbouring Ge)"}}}, "structure": {"cell": {"a": 4.293, "c": 10.15}, "sites": [["La", "2a", 0, 0, 0], ["Ru", "2a", 0, 0, 0.3368], ["Ge", "2a", 0, 0, 0.5769], ["Si", "4b", 0, 0.5, 0.2395]], "relaxed_in": "r²SCAN", "starting_structure": "a calculated one from the Open Quantum Materials Database"}, "ground_state": {"method": "r²SCAN", "program": "dft", "energy_above_hull_meV_per_atom": 44, "magnetic_order": "none"}, "notes_on_the_results": {"notes": ["At Ru, a coarser mesh of k-points changes the quadrupole coupling by 0.01 mm/s.", "By Löwdin's projections, Ru's d orbitals hold 7.59 electrons, and dxy + dx²−y² − (dxz + dyz)/2 − dz² is −0.03, with z along the axis of Vzz. These counts move charge from anions to cations, so they compare only between sites with like neighbours, and to about 0.03 electron. A positive imbalance makes Vzz more positive, but uneven p orbitals, which aren't counted, often outweigh it."]}, "run_times": {"this_property": ["r²SCAN single point with electric field gradients, 2 runs (5 atoms): 19 s (2,025 k-points) and 41 s (4,608 k-points) on 4 vCPUs (AMD EPYC).", "r²SCAN single point (5 atoms, 972 k-points): 17 s on 4 vCPUs (AMD EPYC).", "Together these used 5.1 vCPU-minutes."]}}